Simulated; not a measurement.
{"formula": "YRhBi", "space_group": "Pnma", "property": "optical response and colour of a metal", "method": {"name": "r²SCAN", "program": "dft", "known_error": "In our tests on 21 metals, its reflectance near 633 nm missed the measured one by 4 percentage points in the median, but by 19 to 28 in copper, TiN and AuAl₂, and in an earlier test by 38 in VN."}, "notes": ["The spectrum is that of independent particles, without local fields or spin–orbit coupling. The free electrons' damping isn't calculated, but taken as 0.1 eV. The transitions between bands are smeared by 0.1 eV, and their lifetimes, which would smooth peaks and dips, are left out.", "A reflectance is a flat surface's at normal incidence, and the colour is that of its mirror reflection in daylight. They and ε are means over polarisations. The film is free-standing and has that mean ε, and the sunlight is AM1.5G. The sphere is far smaller than the wavelength, and a value for a range is a mean over photon energy.", "The lowest plasmon is taken as the first energy at which ε₁ rises through zero with an ε₂ under 2, or under 5 if that zero is sharp. The strongest peak of energy loss can lie far higher. Over 8 eV ε₁ often grazes zero, so the plasmon can be many eV wide, and another zero could have counted. Its energy hasn't been tested against measurement."], "caution": "The crystal's structure or ground state is in some doubt; see the notes after the results.", "structure": {"cell": {"a": 7.249, "b": 4.682, "c": 7.933}, "sites": [["Y", "4c", 0.011, 0.25, 0.1997], ["Rh", "4c", 0.2944, 0.25, 0.9224], ["Bi", "4c", 0.1891, 0.25, 0.5925]], "relaxed_in": "r²SCAN", "starting_structure": "a calculated one from the Alexandria database"}, "values": {"unscreened_plasma_energy_of_free_electrons_eV": 3.59, "least_unscreened_plasma_energy_over_polarisations_eV": 3.15, "polarisation_of_plasmon_and_onset": "along b", "lowest_plasmon_eV": 15.53, "interband_onset_eV": null, "reflectance_percent": {"450 nm": 43, "550 nm": 42, "633 nm": 43, "650 nm": 43}, "permittivity_at_633_nm": {"ε1": 6.0, "ε2": 12}, "interband_ε2": {"0.5 eV": 31, "0.75 eV": 20, "1 eV": 13, "1.25 eV": 16, "1.5 eV": 14, "2 eV": 12, "3 eV": 14, "5 eV": 8.9}, "colour_CIELAB": {"L*": 71, "a*": 0, "b*": -1, "C*": 1}, "sunlight_absorbed_by_an_opaque_piece_percent": 52, "daylight_through_a_10_nm_film_percent": 32, "width_of_hyperbolic_range_eV": 0.0, "absorption_of_a_small_sphere_in_water_um2_per_um3": {"400 to 700 nm": 13, "700 to 1350 nm": 7.8}, "mean_interband_ε2_from_800_to_2500_nm": 18}, "ground_state": {"method": "r²SCAN", "program": "dft", "energy_above_hull_meV_per_atom": 39, "magnetic_order": "none"}, "notes_on_the_results": {"notes": ["The free electrons' plasma energy is 3.59 eV (3.4 along a, 4.1 along b and 3.2 along c). The plasmon is given for light polarised along b, where the crystal conducts best. That polarisation's ε₁ first rises through zero at 1.37 eV, but with an ε₂ of 9.4 that is too damped to count as a plasmon. The lowest zero that is sharp, or has little loss, is the plasmon at 15.53 eV.", "For light polarised along b, the ε₂ of the transitions between bands is already over 1 at 0.3 eV, the lowest energy that is looked at, so no onset is given. A clear window, in which it stays under 1 just above the plasmon, is looked for only where the plasmon lies under 5 eV.", "At 633 nm, by axis, ε is −1.3 + 15i along a, 8.9 + 9.2i along b and 10 + 13i along c. Depending on the polarisation, it reflects 50% along a, 35% along b and 42% along c, a contrast of 15 points.", "Between 0.5 and 5 eV, a small sphere of it in water absorbs with its most prominent peak at 1.44 eV, where its cross-section for each volume is 9.8 μm² per μm³ and ε is 1.3 + 8.5i for the polarisation that absorbs most. By 5 eV that cross-section has risen further, to 49. The sphere's plasmon needs ε₁ near −3.5 and a small ε₂.", "From 6.05 eV to 6.58 eV, ε₁ is negative for one polarisation and positive for another, and that is the widest of several such stretches. But to count as hyperbolic it has to be larger in size than ε₂ in both, and no such range is 0.05 eV wide. Within that stretch it comes nearest at 6.23 eV, where ε is 0.57 + 7.6i along a, −0.74 + 9.9i along b and 0.34 + 9.5i along c.", "The remaining notes are on the crystal's structure and ground state.", "The crystal lies 39 meV per atom above another structure of this formula, one from our own calculations in space group F-43m."]}, "run_times": {"this_property": ["r²SCAN single point with independent-particle optics (12 atoms, 224 k-points, 112-point k-mesh for the optics, 204 bands, k·p interpolation between the k-points): 1.9 min on 4 vCPUs (AMD EPYC)."]}}